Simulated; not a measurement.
{"formula": "Cu2HfSeS2", "space_group": "C2/m", "property": "electric field gradients and quadrupole couplings", "method": {"name": "r²SCAN", "program": "dft", "known_error": "In our tests on 74 crystals, 83 quadrupole couplings of various elements lay typically 10% from the measured ones, and within 25% four times in five, though small ones can be far off."}, "notes": ["The gradients are for atoms at rest. Vzz is the tensor's principal value of largest size. A coupling is the size of eQVzz/h, for the isotope's tabulated quadrupole moment Q (Stone, IAEA, INDC(NDS)-0833, 2021). A site's number counts its element's sites in the structure's order.", "Spin–orbit coupling is left out, which can move the gradients at and beside Hf. In our tests it moved some heavy elements' by next to nothing, and Bi's in Bi₂Se₃ by over half.", "The remaining notes are on the crystal's structure and ground state.", "r²SCAN puts Cu's and Ag's filled d levels too high, so such a compound's gap is typically 0.6 to 1.1 eV too narrow, and can close."], "caution": "Some of these results are doubtful; see the notes after them.", "values": {"sites": {"Cu1": {"Vzz_1e21_V_per_m2": 3.32, "asymmetry": 0.27, "Vzz_axis": "at 27° to its shortest bond (to S)", "isotope": "63Cu", "quadrupole_coupling_size_MHz": 17.7, "highest_NQR_line_MHz": 8.94}, "Cu2": {"Vzz_1e21_V_per_m2": -5.67, "asymmetry": 0.15, "Vzz_axis": "towards a neighbouring Se", "isotope": "63Cu", "quadrupole_coupling_size_MHz": 30.2, "highest_NQR_line_MHz": 15.1}, "Hf": {"Vzz_1e21_V_per_m2": -9.66, "asymmetry": 0.87, "isotope": "177Hf", "quadrupole_coupling_size_MHz": 787, "highest_NQR_line_MHz": 155}, "Se": {"Vzz_1e21_V_per_m2": -11.2, "asymmetry": 0.93}, "S1": {"Vzz_1e21_V_per_m2": 4.61, "asymmetry": 0.42, "isotope": "33S", "quadrupole_coupling_size_MHz": 7.73, "highest_NQR_line_MHz": 3.98}, "S2": {"Vzz_1e21_V_per_m2": -4.42, "asymmetry": 0.62, "isotope": "33S", "quadrupole_coupling_size_MHz": 7.41, "highest_NQR_line_MHz": 3.94}}}, "structure": {"cell": {"a": 18.426, "b": 3.763, "c": 6.621, "beta": 94.85}, "sites": [["Cu", "4i", 0.0403, 0, 0.1673], ["Cu", "4i", 0.2936, 0, 0.5368], ["Hf", "4i", 0.3493, 0, 0.951], ["Se", "4i", 0.4201, 0, 0.6309], ["S", "4i", 0.0885, 0, 0.8545], ["S", "4i", 0.2437, 0, 0.215]], "relaxed_in": "r²SCAN", "starting_structure": "a calculated one from the Open Quantum Materials Database"}, "ground_state": {"method": "r²SCAN", "program": "dft", "energy_above_hull_meV_per_atom": 24, "magnetic_order": "none"}, "notes_on_the_results": {"notes": ["By Löwdin's projections, Cu1's d orbitals hold 9.74 electrons, and dxy + dx²−y² − (dxz + dyz)/2 − dz² is +0.05, with z along the axis of Vzz; Cu2's d orbitals hold 9.79 electrons, and dxy + dx²−y² − (dxz + dyz)/2 − dz² is +0.03, with z along the axis of Vzz. These counts move charge from anions to cations, so they compare only between sites with like neighbours, and to about 0.03 electron. A positive imbalance makes Vzz more positive, but uneven p orbitals, which aren't counted, often outweigh it.", "Where the asymmetry is near 1, Vzz's sign and axis say little."]}, "run_times": {"this_property": ["r²SCAN single point with electric field gradients (12 atoms, 160 k-points): 32 s on 4 vCPUs (AMD EPYC).", "r²SCAN single point (12 atoms, 160 k-points): 43 s on 4 vCPUs (AMD EPYC).", "Together these used 5.0 vCPU-minutes."]}}